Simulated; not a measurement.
{"formula": "CsReO4", "space_group": "Pnma", "property": "band gap under pressure", "method": {"name": "r²SCAN, from cells of slightly less and more volume with the shape and atoms relaxed, at 0 K", "program": "dft", "known_error": "In our tests of r²SCAN on nine mostly stiff crystals without moments, the gap's dE/d ln V was on average 1.0 eV from the measured one and its dE/dP 7 meV per GPa, though a soft crystal's error per GPa can be many times that."}, "notes": ["The slopes leave out spin–orbit coupling, which can change them.", "The remaining notes are on the crystal's structure and ground state.", "The gap in r²SCAN is typically 20 to 30% too narrow, by our tests."], "caution": "Some of these results are doubtful; see the notes after them.", "structure": {"cell": {"a": 5.719, "b": 6.04, "c": 14.295}, "sites": [["Cs", "4c", 0.0267, 0.25, 0.1286], ["Re", "4c", 0.4543, 0.25, 0.882], ["O", "4c", 0.1266, 0.25, 0.5187], ["O", "4c", 0.1615, 0.25, 0.9136], ["O", "8d", 0.0134, 0.0163, 0.6836]], "relaxed_in": "r²SCAN", "starting_structure": "a calculated one from the Materials Project"}, "values": {"gap_slope_with_pressure_meV_per_GPa": 16.3, "gap_slope_with_log_volume_eV": -0.26, "least_direct_gap_slope_with_log_volume_eV": null, "hydrostatic_bulk_modulus_GPa": 15.8}, "ground_state": {"method": "r²SCAN", "program": "dft", "energy_above_hull_meV_per_atom": 0, "band_gap_eV": 4.94, "band_gap_with_spin_orbit_eV": 4.91, "magnetic_order": "none"}, "notes_on_the_results": {"notes": ["With 2% less and more volume (steps of 0.02 in ln V), and the shape and atoms relaxed, the pressure changes by +0.32 and −0.31 GPa, which is a bulk modulus of 15.8 GPa. Each 1% of volume changes a by 0.59%, b by 0.07% and c by 0.34%.", "The r²SCAN gap changes by +5 meV when squeezed and by −6 meV when stretched, so dE/d ln V is −0.26 eV and dE/dP is 16.3 meV per GPa.", "The least direct gap changes by −4 meV when squeezed and by −9 meV when stretched. Those make no single slope. The squeezed side alone gives a dE/d ln V of 0.19 eV and the stretched side −0.44, and neither counts as a result.", "A slope of under 1 eV in the volume is within the method's error, so even its sign is unsure."]}, "run_times": {"this_property": ["r²SCAN relaxation in a fixed cell, 8 runs (24 atoms, 80 k-points): from 12 s (1 step) to 59 s (5 steps) on 16 vCPUs, summing to 3.1 min.", "r²SCAN single point with band energies, 3 runs (24 atoms, 18 k-points): from 7 s (bands at 34 k-points) to 14 s (bands at 46 k-points) on 16 vCPUs, summing to 34 s.", "Together these used 59 vCPU-minutes."]}}